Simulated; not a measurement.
{"step": "Hf(CpH)Cl2* → HfCl2* + CpH*", "abbreviations": {"CpH": "cyclopentadiene, C5H6"}, "face": "HfN(100)", "about": "Part of a network of reactions for the thermal atomic layer deposition of HfN on itself. The slab was cut from the crystal at rev-vdW-DF2's lattice (a = 4.529 Å), and is 6.9 Å thick, with its lowest 50% of atoms held and Hf and N outermost. In rev-vdW-DF2 it had the lowest surface energy of 6 endings with the film's own formula, of 6 low-index faces that aren't polar, each in its smallest cell. In rev-vdW-DF2's tests of this slab with Cl, CO and an adatom, a finer k-mesh than the energies' moved an energy of adsorption by up to 0.02 eV (1.1%), a wider cell (where the site was the same) by 0.01 eV (0.6%), and more held layers by 0.07 eV (3.0%), where the percentages are of those energies' mean size. Its low work function can bring the program's warning of density in the vacuum, but 7.5 Å more vacuum moved the energies of NH₃, NH₂ and Br by at most 0.001 eV (0.1% of their binding). Vibrations are taken on a rigid slab, so by the reduced mass the stretch of a bond to one of its N, other than H's, can be a quarter or more too low.", "method": "Plane-wave PAW DFT in our DFT code. rev-vdW-DF2 made the structures and vibrations, from starts that learned potentials proposed, and r²SCAN+rVV10, optB88-vdW and RPBE are single points on those structures. optB88-vdW is close kin to rev-vdW-DF2, so their agreement shows little, and RPBE has no dispersion, so it binds large fragments too weakly. A star marks what is adsorbed. Each fragment is alone in its cell on a clean face, where a film that grows is crowded and rough. Energies are electronic, with no zero-point energy unless they say so. The slab is Hf40N40, with its lowest 40 atoms held, in a cell of 1.03 nm² by 25 Å, with a dipole correction. Its k-mesh is 2×2 shifted for structures and 3×3 for energies, which are extrapolated from a Gaussian smearing of 0.2 eV. Each energy had a search for lower electronic states. rev-vdW-DF2's also tested for a magnet, and the other methods have spin only where it found one. Wavenumbers are with the slab held still, so by the reduced mass the stretch of a bond to one of its atoms is too low, by up to about half where that atom is much the lighter. Reactants and products are each at their lowest found, and apart, from runs that aren't among those timed here. Atoms count as bonded within 1.22 times the sum of their covalent radii plus 0.1 Å, and hollows of different stacking aren't told apart.", "search": "The learned potential PET-MAD began 32 scans, and refined the lowest, which it also tried at 24 other places. Another learned potential climbed from 32 copies of the lowest tops. DFT tried 2 of the lowest paths, and a lower one may exist. Moves between sites and conformers are taken to be faster than the step. One calculator jumped between all these structures, which is the likely cause of any warning on its trajectory's energy.", "known_errors": ["Against 15 barriers of small molecules on Ru, Rh, Ir and NiAl, derived from measurements (three are those of functionals that match molecular beams, one of them RPBE), the mean absolute error was 0.41 eV (46% of the mean size) in rev-vdW-DF2, 0.50 (55%) in r²SCAN+rVV10, 0.35 (39%) in optB88-vdW and 0.16 (18%) in RPBE. On average rev-vdW-DF2 put the 7 from the gas 0.56 eV (77%) too low, the 5 splittings on the surface 0.29 eV (31%) too low and the 3 recombinations 0.28 eV (22%) too high. In rev-vdW-DF2, 29 differences between them of over 0.2 eV (0.87 on average) were 58% off, and 86% had the right sign. So rev-vdW-DF2 missed our pass mark (0.2 eV and 25%, with differences under 50% off and 85% right in sign). RPBE met it. Trends between faces are barely tested. No measured case had a halogen, a precursor or a large ligand, or was on Mo or a silicide.", "In all 26 whole reactions that were checked against tabulated enthalpies (of metal halides, carbonyls and RuO₄), all four methods put the way from the gaseous precursor to the film too far uphill, by a mean 1.6 to 1.9 eV a molecule (47% to 57% of the mean size). Their spread doesn't show this error, and how it's shared among the steps is unknown.", "A random 162 steps were searched again on PET-MAD alone, about three times as hard and from another seed. In rev-vdW-DF2 its top was over 0.1 eV lower (about 14% of a typical barrier) in 24, and that much higher in 11. Only 10 of the lower ones were converged saddles that lead to the products, and those were at most 0.5 eV lower.", "As a test of the program alone, VASP made r²SCAN+rVV10 single points on the same structures for 1099 steps of smaller fragments without spin. Its barriers differed from our DFT code's by a mean 0.004 eV (0.6% of their mean size), and by at most 0.03."], "outcome": "On the lowest proposed path DFT couldn't converge this step's saddle, so the barrier is only an estimate, which may be too high or too low. The top is no stationary point: DFT relaxed it with its reacting coordinates held where PET-MAD's path was highest, and with springs on any other bond within the adsorbate that was about to part. ", "reaction_energy_eV": {"rev-vdW-DF2": 0.56, "r²SCAN+rVV10": 0.38, "optB88-vdW": 0.37, "RPBE": 0.61, "range": "0.24 eV, 50% of their mean size (0.19 eV without RPBE)", "signs": "agree"}, "in_rev-vdW-DF2": {"apart": {"Hf(CpH)Cl2*": "Hf to 4 Hf and 1 N; C to 1 Hf (×2); Cl to 1 Hf (×2)", "HfCl2*": "Hf to 4 Hf and 1 N; Cl to 1 Hf (×2)", "CpH*": "C to 1 Hf (×4); H to 1 Hf"}, "at_the_top": {"bonds_to_the_slab_Å": {"Hf1–N(s)": [2.09], "Hf1–Hf(s)": [3.02, 3.11, 3.12, 3.18], "C2–Hf(s)": [2.81], "C4–Hf(s)": [2.68], "C6–Hf(s)": [2.4], "C11–Hf(s)": [2.55], "Cl13–Hf(s)": [2.66], "Cl14–Hf(s)": [2.67]}, "own_bonds_Å": {"C2–C4": 1.39, "C4–C6": 1.49, "C6–C8": 1.55, "C2–C11": 1.47, "C8–C11": 1.56, "Hf1–Cl13": 2.46, "Hf1–Cl14": 2.46}, "bader_charge_e": -1.4, "bader_charges_e": {"Hf1": 1.11, "C2": -0.16, "C4": -0.2, "C6": -0.34, "C8": 0.02, "C11": -0.32, "Cl13": -0.72, "Cl14": -0.72}, "work_function_eV": {"clean": 2.87, "with_it": 3.53}, "d_band_centre_of_the_bonded_atoms_when_clean_eV": 1.44, "largest_move_of_a_slab_atom_Å": 0.25, "wavenumbers_cm-1": "48i 68 74 88 106 113 121 155 159 163 185 236 277 280 290 408 558 619 657 724 751 843 856 865 928 967 984 993 1035 1098 1148 1225 1238 1312 1413 1447 2769 2931 2938 2983 2994 3010", "structure_Å": "Hf1 0.00 0.00 2.06; C2 4.94 -1.51 2.38; H3 5.78 -0.81 2.54; C4 5.09 -2.89 2.36; H5 6.03 -3.41 2.61; C6 3.76 -3.55 2.31; H7 3.71 -4.48 2.90; C8 2.82 -2.42 2.81; H9 1.78 -2.54 2.47; H10 2.78 -2.40 3.93; C11 3.53 -1.13 2.30; H12 3.28 -0.19 2.81; Cl13 -1.04 -2.15 2.62; Cl14 1.14 2.10 2.62; Hf(s) 2.25 -1.09 0.09; Hf(s) -0.89 -2.14 -0.03; Hf(s) 1.16 1.98 -0.04; Hf(s) -1.96 0.97 -0.02; N(s) 0.14 -0.08 -0.02; Hf(s) 5.16 -0.13 -0.06; Hf(s) 6.19 -3.09 -0.08; Hf(s) 3.21 -4.14 0.04"}}, "notes": ["Another path has a saddle in rev-vdW-DF2, at +0.84 eV from this top."], "run_times": ["a search for a fragment's poses with the learned potential PET-MAD (94 atoms): 604 s on 16 vCPUs (AMD EPYC).", "a search for a step's saddles with the learned potential PET-MAD (94 atoms): 2,142 s on 16 vCPUs (AMD EPYC).", "rev-vdW-DF2 search for a saddle and its ends in our DFT code, with the learned potential PET-MAD choosing the steps (94 atoms): 3,501 s on 16 vCPUs (AMD EPYC).", "rev-vdW-DF2 relaxation of a slab in our DFT code (80 atoms): 41 s on 16 vCPUs (AMD EPYC).", "rev-vdW-DF2 single point on a slab in our DFT code, with a search for lower electronic states, 3 runs (80 to 94 atoms): 50 to 720 s each on 16 vCPUs (AMD EPYC, Intel Xeon).", "r²SCAN+rVV10 single point on a slab in our DFT code, with a search for lower electronic states, 2 runs (80 to 94 atoms): 185 to 275 s each on 16 vCPUs (AMD EPYC, Intel Xeon).", "optB88-vdW single point on a slab in our DFT code, with a search for lower electronic states, 2 runs (80 to 94 atoms): 68 to 119 s each on 16 vCPUs (AMD EPYC, Intel Xeon).", "RPBE single point on a slab in our DFT code, with a search for lower electronic states, 2 runs (80 to 94 atoms): 60 to 79 s each on 16 vCPUs (AMD EPYC).", "searches for saddles and their ends with a learned potential, and not DFT (94 atoms): 44 s on one shared H100.", "rev-vdW-DF2 force constants of an adsorbate by finite differences in our DFT code, 3 runs (94 atoms): 559 to 819 s each on 16 vCPUs (AMD EPYC, Intel Xeon)."]}